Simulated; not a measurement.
{"formula": "FeS2", "space_group": "Pa-3", "property": "sound speeds, the Debye temperature, and rough estimates of the thermal conductivity", "method": {"name": "Christoffel's equation for sound, starting from the crystal as relaxed in revPBE+D3", "program": "dft", "run_in": "revPBE+D3", "by_quantity": ["Debye temperature, longitudinal speed of sound, transverse speed of sound: revPBE+D3, from the elastic constants"], "in_general": "The elastic constants, from strained cells in the ground state's own method, give the speeds and the Debye temperature. Cahill's model gives the conductivity of a glass, and Slack's formula a rough one for the crystal, with no scattering calculated and the anharmonicity guessed from Poisson's ratio. In our test on 51 measured crystals, with r²SCAN's elastic constants, Slack's was typically off by a factor of 2.6, either way. The ground state's own program gives the stresses. Our own scripts fit the elastic constants to them, and apply the published formulas."}, "values": {"longitudinal_sound_speed_of_a_polycrystal_in_km/s": 8.49, "shear_sound_speed_of_a_polycrystal_in_km/s": 5.4, "Debye_mean_of_the_sound_speeds_in_km/s": 5.89, "highest_sound_speed_in_any_direction_in_km/s": 9.26, "lowest_sound_speed_in_any_direction_in_km/s": 4.87, "acoustic_impedance_of_a_polycrystal_in_MRayl": 44.9, "Debye_temperature_from_the_elastic_constants_in_K": 755, "least_lattice_thermal_conductivity_at_300_K_by_Cahill's_model_in_W/(m_K)": 1.45, "lattice_thermal_conductivity_at_300_K_by_Slack's_formula_in_W/(m_K)": 64.6}, "structure": {"cell": {"a": 5.321}, "sites": [["Fe", "4a", 0, 0, 0], ["S", "8c", 0.3824, 0.3824, 0.3824]], "relaxed_in": "revPBE+D3", "starting_structure": "a measured one from the Crystallography Open Database"}, "notes_on_the_results": {"notes": ["Sound, from the elastic constants by the DFT code's revPBE+D3: in a polycrystal 8.49 km/s lengthwise and 5.40 in shear, from a bulk modulus of 176 GPa, a shear modulus of 154 GPa and a density of 5.29 g/cm³. Its acoustic impedance is 44.9 MRayl.", "The three waves' speeds in km/s are 9.26, 4.87 and 4.87 along a. Over all directions they range from 4.87 to 9.26.", "Debye temperature: 755 K, from a mean speed of 5.89 km/s, which is over the single crystal's directions and weights the slowest waves most.", "Cahill's model gives 1.45 W/(m K) at 300 K for the conductivity that its lattice would have as a glass, which is roughly the least that it could have.", "Slack's formula gives 65 W/(m K) at 300 K, for 12 atoms in the primitive cell and a Grüneisen parameter of 1.15, which is only guessed from Poisson's ratio, 0.16. No scattering of phonons was calculated."]}, "run_times": {"this_calculation": ["revPBE+D3 relaxation in a fixed cell for the elastic constants, 2 runs (12 atoms, 13×13×13 k-mesh, 4 steps): 89 s to 1.8 min each on 16 vCPUs (Intel Xeon)."]}}